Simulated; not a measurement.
{"formula": "YZnSn2", "space_group": "P4/nmm", "property": "dilute substitutional solute", "of": {"solute": "Mn"}, "method": {"name": "r²SCAN supercell, relaxed in a fixed cell and corrected for its strain", "program": "dft", "known_error": "In pure non-magnetic metals, plain r²SCAN missed 22 measured heats of solution by 0.13 eV on average and up to 0.5, 32 changes of volume by 0.6 Å³ and up to 3.8, with transition metals' the worst, and 18 bindings with a vacancy by 0.07 eV and up to 0.2, and all three heats at saturation were 0.3 to 0.7 eV too high; no compound was checked."}, "notes": ["One atom of Mn took the place of one of Zn or Sn or Y in a supercell of 48 atoms that repeats every 9.7 Å, and the atoms were relaxed in the fixed cell. Each of four unlike sites was calculated.", "An element's sites are numbered in the order in which the structure lists them.", "The values leave out spin–orbit coupling.", "The remaining notes are on the crystal's structure and ground state.", "r²SCAN puts grey tin, the reference for Sn, about 0.1 eV per atom too far below white tin, the metal (against the real difference in Mehl et al., arXiv:2010.07168). So a metal's formation energy can be about 0.1 eV too high for each Sn atom, as our fit to measured intermetallics also finds, with a wide scatter. That changes its energy above the hull only where elemental Sn is a competing phase."], "values": {"heat_of_solution_from_its_element_eV": null, "heat_of_solution_at_saturation_eV": null, "change_of_volume_Å3_per_solute_atom": null}, "structure": {"origin_choice": 2, "cell": {"a": 4.334, "c": 9.9}, "sites": [["Y", "2c", 0.25, 0.25, 0.2497], ["Zn", "2a", 0.75, 0.25, 0], ["Sn", "2b", 0.75, 0.25, 0.5], ["Sn", "2c", 0.25, 0.25, 0.8224]], "relaxed_in": "r²SCAN", "starting_structure": "a calculated one from the Materials Project"}, "ground_state": {"method": "r²SCAN", "program": "dft", "energy_above_hull_meV_per_atom": 32, "magnetic_order": "none"}, "notes_on_the_results": {"notes": ["With the Mn on Sn1, a check fails. One Zn lies 8.5 Å away, about as far as the supercell reaches, yet its bond to one Zn, which is 6.6 Å from the defect, goes from 3.06 to 3.37 Å. So the distortion may be that of the defect and its copies together, and a lone one's may differ. So the numbers below are only as calculated, and none counts as a value.", "Its heat of solution on Zn is −0.11 eV, counted from antiferromagnetic δ-Mn (space group Im-3m, lower in r²SCAN than its usual form), so dissolving it gives off heat. By these energies the host lies above a mixture of other phases, and so can't grow in equilibrium. The conditions that those would set stand in for its growth, and of them the one that favours the solute most is taken, with a chemical potential, counted from the element at 0 K, of −0.14 eV for Zn, in equilibrium with elemental Sn, solid YZnSn from the Materials Project and solid Y₂Sn₅ (structure by analogy). The heat would be 0.51 eV on Sn2, 0.82 eV on Sn1 and 0.97 eV on Y, in the growth that favours each. So those differences needn't be site preferences. The Mn prefers the site of Zn to that of Sn2 by 0.62 eV where the host is grown poorest in Zn or Sn, and the site of Zn to that of Sn2 by 0.57 eV where it is poorest in Y. At saturation the heat on Zn is −0.01 eV, with chemical potentials, counted from the elements at 0 K, of −0.10 eV for Mn and −0.14 eV for Zn, in equilibrium with elemental Sn, solid YZnSn from the Materials Project, solid Mn₃Sn₂ from the Materials Project and solid Y₂Sn₅ (structure by analogy). That heat depends on how stable solid Y₂Sn₅ really is, for which only a predicted structure was used. With little or no cost even then, it may dissolve far beyond the dilute limit, or form a compound that isn't listed. The host lies 32 meV per atom above its competing phases of other formulas, and is taken as level with them for the chemical potentials, which is a convention: setting them by the host and some of those phases could move a heat by many times that much.", "With the Mn on Zn, relaxing moves the nearest atoms: 4 Sn by between 0.06 Å inwards and 0.11 Å outwards; 4 Zn by 0.13 Å inwards on average; 4 Y by 0.04 Å outwards on average. The Mn ends 0.09 Å off the site, and as nearest neighbours has 4 Sn at 2.79 to 2.84 Å, 4 Zn at 2.90 to 2.96 Å and 4 Y at 3.28 to 3.38 Å. By the cell's stress and the host's bulk modulus, each atom of Mn would swell the crystal by 2.3 Å³, or 10% of a mean atom's volume. The solute is set against the supercell relaxed without it, which lies 0.02 eV above the undistorted crystal. The Mn has a moment of 3.97 μB. A real solute's may fluctuate or be screened, which this calculation can't show, and its size and heat depend on it. The cell has a net moment of 3.90 μB, along the solute's.", "On Sn2 the Mn would change the volume by −2.6 Å³, ends 0.96 Å off the site, has a moment of 4.24 μB, and has 4 Zn at 2.94 Å, 4 Sn at 3.05 to 3.11 Å and 4 Y at 3.16 to 3.20 Å. On Y it would change the volume by −7.4 Å³, has a moment of 4.18 μB, and has 8 Sn at 2.92 to 3.22 Å and 4 Zn at 3.43 to 3.58 Å.", "No site between the atoms was calculated. Each cell was relaxed again after the Mn had been pushed 0.3 Å off its place, so that no symmetry could hold it. That gained no more than 0.02 eV. A lower form may still have been missed. Zero-point motion and the entropy of vibrations are left out."]}, "run_times": {"this_property": ["Choice of a supercell: 2 s on 16 vCPUs (AMD EPYC).", "r²SCAN single point, 15 runs: from 23 s (8 atoms, 864 k-points) to 11 min (48 atoms, 144 k-points, spin-polarised) on 16 vCPUs, summing to 55 min.", "r²SCAN relaxation in a fixed cell, 16 runs (48 atoms, 18 k-points): from 79 s (7 steps) to 5.1 min (spin-polarised, 12 steps) on 16 vCPUs, summing to 41 min.", "Together these used 26 vCPU-hours.", "Its runs, timed or not, include those on the perfect crystal, but not any shared ones behind its elements' energies and its competing phases."]}}